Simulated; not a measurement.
{"formula": "VICl", "space_group": "C2/m", "property": "refractive index and optical absorption", "method": {"name": "r²SCAN+U+rVV10 by independent particles, moved to HSE06's gap, without excitons, local fields, phonons or spin–orbit coupling", "program": "dft", "known_error": "We have no test on magnets, and in our tests on 54 other crystals with direct gaps over 1.2 eV, it missed the refractive index measured below the gap by 3% on average."}, "notes": ["The onsets share the error of HSE06's gap. In our tests on 44 magnetic insulators of 3d metals, HSE06 missed the measured gap, mostly an edge of absorption, by 0.7 eV on average, and was usually too wide.", "The remaining notes are on the crystal's structure and ground state.", "In our tests on five chlorides and bromides, the gap in r²SCAN with a U was up to 1.5 eV too narrow.", "r²SCAN+U+rVV10 can choose the wrong magnetic order, or give one to a crystal that really has none."], "caution": "The crystal's structure or ground state is in some doubt; see the notes after the results.", "structure": {"cell": {"a": 13.499, "b": 3.846, "c": 6.546, "beta": 88.86}, "sites": [["V", "2a", 0, 0, 0], ["V", "2d", 0, 0.5, 0.5], ["I", "4i", 0.1324, 0, 0.6576], ["Cl", "4i", 0.408, 0, 0.8365]], "relaxed_in": "r²SCAN+U+rVV10 (U = 1 eV on V)", "starting_structure": "a calculated one from the Alexandria database"}, "values": {"refractive_index_at_long_wavelengths": 2.0, "electronic_permittivity": 3.99, "refractive_index_at_589_nm": 2.05, "refractive_index_at_589_nm_by_polarisation": {"at 10° from a": 2.02, "at 11° from c": 2.06, "along b": 2.08}, "birefringence_at_long_wavelengths": 0.058, "birefringence_at_589_nm": 0.066, "abbe_number": 24, "onset_of_direct_absorption_at_1_per_μm_eV": 3.87, "onset_above_band_gap_eV": 0.14, "onset_of_direct_absorption_at_10_per_μm_eV": 4.27, "direct_absorption_at_589_nm_per_μm": 0, "efficiency_of_an_ideal_solar_cell_0.5_μm_thick_by_direct_absorption_percent": 0.2}, "ground_state": {"method": "r²SCAN+U+rVV10", "program": "dft", "energy_above_hull_meV_per_atom": 33, "magnetic_order": "antiferromagnetic"}, "notes_on_the_results": {"notes": ["Every transition is moved up by 0.95 eV, which makes the least direct gap 3.74 eV, as in HSE06. That is also its band gap.", "The transition across r²SCAN+U+rVV10's least direct gap is forbidden or nearly so: its Kane energy 2|p|²/m is under 0.01 eV. The first transition at that point whose mean Kane energy is 1 eV or more lies 1.81 eV higher.", "The polarisations' onsets lie close together: their spread, from where one reaches 1 per μm to where all do, is 0.05 eV.", "Up to 11 eV, the mean ε₂, smoothed by 0.1 eV, has peaks of 0.95 at 4.3 eV, 3.4 at 5.7 eV, 5.1 at 6.9 eV and 6.1 at 10.0 eV.", "In a magnet one shift for all transitions is crude, and those within an ion's own shell, which colour many such crystals, are missing. Its magnetic order, with its orbitals, has less symmetry than the given structure, and so adds to any difference between polarisations. Domains, or warmth, would average that part out. Local fields would lower the index and the absorption most for light polarised perpendicular to its layers. In our tests on four layered semiconductors, that index less the one within the layers was 0.2 to 0.6 too high, so a large birefringence may be half the real one, and a small one many times too small or of the wrong sign. If p, d or f levels of I form a band edge, spin–orbit coupling mixes them, which can brighten a weak or forbidden transition, though not one that parity forbids.", "The remaining notes are on the crystal's structure and ground state.", "In its magnetic order, a distortion shifts atoms by up to 0.04 Å, which is averaged out in the structure that is given."]}, "run_times": {"this_property": ["HSE06 single point with band energies (24 atoms, 12 k-points, bands at 8 k-points, spin-polarised): 1.8 min on 32 vCPUs (Intel Xeon).", "r²SCAN+U+rVV10 single point with independent-particle optics (24 atoms, 72 k-points, 308 bands, k·p interpolation between the k-points, spin-polarised): 7.7 min on 16 vCPUs (Intel Xeon).", "r²SCAN+U+rVV10 single point with independent-particle optics (24 atoms, 72 k-points, 1 k-point for the optics, 91 empty bands, spin-polarised): 3.2 min on 16 vCPUs (Intel Xeon).", "Together these used 3.9 vCPU-hours."]}}